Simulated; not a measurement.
{"formula": "LiLuF4", "space_group": "I4_1/a", "property": "electric field gradients and quadrupole couplings", "method": {"name": "r²SCAN", "program": "dft", "known_error": "In our tests on 74 crystals, 83 quadrupole couplings of various elements lay typically 10% from the measured ones, and within 25% four times in five, though small ones can be far off."}, "notes": ["The gradients are for atoms at rest. Vzz is the tensor's principal value of largest size. A coupling is the size of eQVzz/h, for the isotope's tabulated quadrupole moment Q (Stone, IAEA, INDC(NDS)-0833, 2021).", "Spin–orbit coupling is left out, which can move the gradients at and beside Lu. In our tests it moved some heavy elements' by next to nothing, and Bi's in Bi₂Se₃ by over half.", "The remaining notes are on the crystal's structure and ground state.", "r²SCAN puts Lu's filled 4f levels above fluorine's 2p band, so a fluoride's gap can be too narrow in r²SCAN. In our tests two Lu fluorides' gaps lay 1.2 to 1.3 eV under those with Y in place of Lu, against 0.2 to 0.3 in HSE06.", "The gap of a halide in r²SCAN is typically 25 to 35% too narrow, by our tests."], "values": {"sites": {"Li": {"Vzz_1e21_V_per_m2": 0.12, "asymmetry": 0.0, "Vzz_axis": "along c", "isotope": "7Li", "quadrupole_coupling_size_MHz": 0.116, "highest_NQR_line_MHz": 0.058}, "Lu": {"Vzz_1e21_V_per_m2": -5.42, "asymmetry": 0.0, "isotope": "175Lu", "quadrupole_coupling_size_MHz": 458, "highest_NQR_line_MHz": 98.1}, "F": {"Vzz_1e21_V_per_m2": -3.67, "asymmetry": 0.57}}}, "structure": {"origin_choice": 2, "cell": {"a": 5.11, "c": 10.511}, "sites": [["Li", "4a", 0, 0.25, 0.125], ["Lu", "4b", 0, 0.25, 0.625], ["F", "16f", 0.1665, 0.033, 0.7942]], "relaxed_in": "r²SCAN", "starting_structure": "a calculated one from the Materials Project"}, "ground_state": {"method": "r²SCAN", "program": "dft", "energy_above_hull_meV_per_atom": 0, "magnetic_order": "none"}, "notes_on_the_results": {"notes": ["The remaining notes are on the crystal's structure and ground state.", "The crystal's relaxation began in space group C2/c with 12 atoms in the primitive cell, and ended within 0.03 Å of the higher symmetry of space group I4_1/a."]}, "run_times": {"this_property": ["r²SCAN single point with electric field gradients (12 atoms, 300 k-points): 9 s on 4 vCPUs (AMD EPYC)."]}}